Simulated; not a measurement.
{"formula": "Sr2BiInSe5", "space_group": "Cmc2_1", "property": "band gap", "method": {"name": "HSE06, without phonons or spin–orbit coupling, but for the values that name the coupling", "program": "dft", "known_error": "In our tests on 56 compounds of Tl, Pb or Bi, HSE06 without spin–orbit coupling missed the measured gap by 0.5 eV on average, and was usually too wide."}, "notes": ["HSE06's band edges were sought on its k-mesh, at points where the ground state's bands lie at or near their edges, and where its own levels pointed to a narrower gap. So a place that symmetry doesn't fix is usually taken from those bands, and is only rough.", "The change that spin–orbit coupling makes to the gap is from HSE06 made self-consistent with it.", "In our tests on 16 gaps under 4 eV, HSE06 with the coupling was 0.2 eV narrower than measured on average, and it can be 1 eV narrower in an ionic crystal.", "Coordinates of k are in the reciprocal axes of the conventional cell."], "structure": {"cell": {"a": 4.209, "b": 18.587, "c": 12.927}, "sites": [["Sr", "4a", 0, 0.1114, 0], ["Sr", "4a", 0, 0.1281, 0.3684], ["Bi", "4a", 0, 0.216, 0.6588], ["In", "4a", 0, 0.4441, 0.2399], ["Se", "4a", 0, 0.045, 0.6226], ["Se", "4a", 0, 0.282, 0.0065], ["Se", "4a", 0, 0.3128, 0.3222], ["Se", "4a", 0, 0.3627, 0.6812], ["Se", "4a", 0, 0.494, 0.9143]], "relaxed_in": "r²SCAN+rVV10", "starting_structure": "a calculated one from the Alexandria database"}, "values": {"band_gap_eV": 1.8, "gap_type": "indirect", "valence_top_at": "near k = (0.23, 1, 0)", "conduction_bottom_at": "Γ", "least_direct_gap_eV": 2.07, "least_direct_gap_at": "Γ", "band_gap_with_spin_orbit_eV": 1.6, "least_direct_gap_with_spin_orbit_eV": 1.85}, "ground_state": {"method": "r²SCAN+rVV10", "program": "dft", "energy_above_hull_meV_per_atom": 0, "band_gap_eV": 1.46, "band_gap_with_spin_orbit_eV": 1.32, "magnetic_order": "none"}, "run_times": {"this_property": ["HSE06 single point with band energies (18 atoms, 60 k-points, bands at 4 k-points): 78 s on 32 vCPUs (AMD EPYC).", "HSE06 single point with band energies (18 atoms, 10 k-points, bands at 2 k-points): 35 s on 16 vCPUs (AMD EPYC).", "HSE06+SOC single point with band energies (18 atoms, 10 k-points, bands at 2 k-points): 2.3 min on 32 vCPUs (AMD EPYC).", "Together these used 2.1 vCPU-hours."]}}